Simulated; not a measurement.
{"formula": "Nd2Co(SO4)2(TeO3)2", "space_group": "P-1", "property": "surface energy and band edges", "of": {"face": "(0 1 0)", "termination": "O, with O at 0.19 Å and O at 1.09 Å beneath it as cut"}, "method": {"name": "r²SCAN+U (U = 2.3 eV on Co) on a slab, with HSE06 for the band edges that are marked so", "program": "our DFT code", "known_error": "Magnets with a gap are untested, and on ten faces of other crystals ionisation energies were on average 0.8 eV too low in r²SCAN and 0.4 eV off in HSE06, and up to 1.7 and 1.1 too low. No slab in those tests had a U."}, "notes": ["The slab was started in the crystal's magnetic order, and no other was tried at the face.", "The moments are sizes, for each element's outermost atoms, however deep those lie. Each is within a sphere whose radius is about 0.4 of its atom's shortest bond, so a change in that bond at the face changes the value by that alone.", "The cut breaks 4.7 Nd–O (2.41 Å) bonds per nm², for the two new faces together.", "In the slab's middle, the orbitals that have a U started from the crystal's own filling. Near its faces they went on from a thinner slab's, which had started from that too. The free atoms were slightly shaken. The outer ions' other fillings weren't searched, and one may lie lower.", "The band edges leave out the 4f levels of Nd, which may really lie in the gap and set the ionisation energy or the affinity.", "The slab is bare and stoichiometric. A learned potential (PET-OMat) chose its cut and starting positions, from which r²SCAN+U relaxed it, with its middle held. A reconstruction may have been missed.", "The values leave out spin–orbit coupling.", "The remaining notes are on the crystal's structure and ground state.", "Nd is calculated as trivalent, with its 4f electrons held in the core, so their moment and levels are left out. Its PAW file is pslibrary's, regenerated with an added f projector that was set by agreement with VASP.", "VASP's runs for spin–orbit coupling didn't start from the ground state's filling of the orbitals, and with a U they may have ended in others.", "In our tests on oxides, the gap in r²SCAN with a U missed measured ones by 0.5 eV on average, and was about as often too wide as too narrow.", "The ground state's values with spin–orbit coupling are our DFT code's without it, plus the changes that VASP finds in r²SCAN+U, since our DFT code can't add it with our PAW files that hold 4f electrons in the core.", "r²SCAN+U can choose the wrong magnetic order, or give one to a crystal that really has none."], "caution": "Some of these results are doubtful; see the notes after them.", "values": {"surface_energy_J_per_m2": 0.37, "ionisation_energy_eV": 6.83, "electron_affinity_eV": 3.21, "ionisation_energy_hse06_eV": 7.33, "electron_affinity_hse06_eV": 2.67, "gap_at_face_eV": 3.62, "tensile_surface_stress_averaged_over_directions_N_per_m": 0.3, "outer_atoms_move_out_from_slab_middle_A": {"O": -0.12}, "moment_within_spheres_of_topmost_atoms_μB": {"Co": 2.62}, "their_moment_within_spheres_in_the_crystal_μB": {"Co": 2.62}}, "structure": {"cell": {"a": 5.381, "b": 7.978, "c": 8.253, "alpha": 64.88, "beta": 72.52, "gamma": 86.88}, "sites": [["Nd", "2i", 0.092, 0.2499, 0.518], ["Co", "1a", 0, 0, 0], ["Te", "2i", 0.4777, 0.7347, 0.1542], ["S", "2i", 0.2162, 0.7519, 0.7537], ["O", "2i", 0.0662, 0.5959, 0.7656], ["O", "2i", 0.1183, 0.7806, 0.9257], ["O", "2i", 0.179, 0.919, 0.5883], ["O", "2i", 0.2519, 0.9241, 0.1616], ["O", "2i", 0.2554, 0.5694, 0.3897], ["O", "2i", 0.2824, 0.1891, 0.7606], ["O", "2i", 0.4958, 0.7206, 0.7201]], "relaxed_in": "r²SCAN+U (U = 2.3 eV on Co)", "starting_structure": "a calculated one from the Materials Project", "slab": {"atoms": 63, "thickness_A": 21.6, "surface_cell": {"a": 5.38, "b": 8.25, "gamma": 107.5}}}, "ground_state": {"method": "r²SCAN+U", "program": "our DFT code", "energy_above_hull_meV_per_atom": 0, "magnetic_order_without_4f_moments": "ferromagnetic", "kind_of_order_is_decided_in_this_method": false}, "notes_on_the_results": {"notes": ["In HSE06 the crystal and the slab may have their open shells in different states, so its band edges are less sure.", "The remaining notes are on the crystal's structure and ground state.", "The magnetic order is undecided, since the lowest states are too close to rank with confidence.", "The gap depends on the order: in r²SCAN+U and on the same k-points, another state, with opposed spins and no net moment, has a gap that is 0.10 eV wider."]}, "run_times": {"this_property": ["The learned potential PET-OMat, first guess at the structure, which DFT may not use (21 atoms): 12 s on 4 vCPUs (AMD EPYC).", "The learned potential PET-OMat, screening and relaxations of candidate slabs, 3 runs (at most 96 atoms): from 2.8 min (1 face) to 14 min (14 faces) on 16 vCPUs (AMD EPYC), summing to 21 min.", "Our DFT code, r²SCAN+U relaxation in a fixed cell, 8 runs (spin-polarised): from 34 s (21 atoms, 48 k-points, 7 steps) to 8.8 min (126 atoms, 6 k-points, cell with vacuum, 8 steps) on 16 vCPUs, summing to 25 min.", "Our DFT code, r²SCAN+U single point, 10 runs (spin-polarised): from 16 s (21 atoms, 48 k-points) to 3.1 min (126 atoms, 6 k-points, cell with vacuum) on 16 vCPUs, summing to 11 min.", "Our DFT code, r²SCAN+U single point with band energies, 4 runs (spin-polarised): from 9 s (21 atoms, 24 k-points, bands at 1 k-point) to 7.1 min (126 atoms, 6 k-points, bands at 17 k-points, cell with vacuum) on 16 vCPUs (AMD EPYC), summing to 12 min.", "Our DFT code, HSE06 single point with band energies (21 atoms, 24 k-points, bands at 5 k-points, spin-polarised): 11 min on 16 vCPUs (AMD EPYC).", "Our DFT code, HSE06 single point (42 atoms, 6 k-points, spin-polarised, cell with vacuum): 69 min on 16 vCPUs (Intel Xeon).", "Our DFT code, HSE06 single point, unfinished (84 atoms, 4 k-points, spin-polarised, cell with vacuum): 5.0 h on 32 vCPUs (AMD EPYC).", "Together these used 200 vCPU-hours.", "These runs were for 3 cuts of its faces together."]}}